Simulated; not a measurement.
{"formula": "NaLiMgCl4", "space_group": "Imma", "property": "orbital make-up of the electronic states", "method": {"name": "r²SCAN, with Löwdin's projections of the states", "program": "our DFT code", "known_error": "In our tests on 61 crystals, our DFT code and VASP agreed within 0.05 eV on a centre and 1 point on a share nine times in ten, but another choice of orbitals often changes a share by 10 to 60% of itself, and typically moves a centre by 0.1 eV, or by 0.3 for an early metal's d and 0.7 for a metal's p."}, "notes": ["Our DFT code projects the states on free atoms' orbitals, made orthogonal by Löwdin's method, and our own script averages over energy, so counts and shares are approximate.", "A shell's centre is the mean energy of the middle 80% of its filled states, over all its element's atoms, and its marks are the means around their 10% and 90% points. Its count includes its share of the bonds, so a formally empty shell has one too.", "Energies are from the valence-band top, and states are counted down to −17 eV. A shell may have gaps between its marks, so its centre is a mean and needn't be a level. Weight in a distant band can pull a mark far out, and the centre too.", "The shares of the highest filled and the lowest empty state are means over any states that are degenerate with them. Those within 0.3 eV can differ, since a flatter band nearby can outweigh that state.", "The remaining notes are on the crystal's structure and ground state.", "The gap of a halide in r²SCAN is typically 25 to 35% too narrow, by our tests."], "caution": "Some of these results are doubtful; see the notes after them.", "structure": {"cell": {"a": 7.55, "b": 7.548, "c": 10.848}, "sites": [["Na", "4c", 0.25, 0.25, 0.25], ["Li", "4e", 0, 0.25, 0.64], ["Mg", "4a", 0, 0, 0], ["Cl", "8h", 0, 0.0023, 0.7721], ["Cl", "8i", 0.231, 0.25, 0.9971]], "relaxed_in": "r²SCAN", "starting_structure": "a calculated one from the Alexandria database"}, "values": {"filled_shells": {"Cl 3p": {"electrons_per_atom": 5.8, "centre_eV": -1.2, "lower_mark_eV": -2.5, "upper_mark_eV": -0.3}}, "shares_within_0.3_eV_of_the_valence_band_top_percent": {"Cl 3p": 99, "the rest": 1}, "shares_within_0.3_eV_of_the_conduction_band_bottom_percent": {"Cl 3p": 4, "the rest": 96}, "shares_of_the_highest_filled_state_percent": {"Cl 3p": 100}, "shares_of_the_lowest_empty_state_percent": {"Cl 3p": 2, "the rest": 98}}, "ground_state": {"method": "r²SCAN", "program": "our DFT code", "energy_above_hull_meV_per_atom": 19, "magnetic_order": "none"}, "notes_on_the_results": {"notes": ["The rest of the states lies in shells that aren't named, such as most elements' outer s, or in no orbital, as between the atoms. At the conduction-band bottom it is so large that the named shells are a poor description. Most metals' empty p shells aren't projected on, so their neighbours' counts and shares take in part of that weight."]}, "run_times": {"this_property": ["Our DFT code, r²SCAN single point with density of states (14 atoms, 5×5×5 k-mesh, 10×10×10 k-mesh for the density of states): 24 s on 16 vCPUs (Intel Xeon)."]}}